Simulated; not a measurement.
{"material": "amorphous Si₆₃Ba₃₇ oxynitride with 51% N", "family": "silicate glasses and oxynitrides", "design": {"base": "Si", "second": "Ba", "second_percent": 37, "third": null, "third_percent": 0, "fourth": null, "fourth_percent": 0, "nitrogen": 51}, "nominal_atomic_percent": {"Ba": 16.1, "N": 28.81, "O": 27.68, "Si": 27.41}, "method": "One cell of this glass, which learned potentials quenched from the melt and DFT then relaxed. One cell's values scatter about the glass's. Springs kept the hot anions from pairing. So fast a quench leaves more disorder than a real glass has, and the composition may really crystallise or unmix. VASP then calculated the cells in r²SCAN+rVV10 at one k-point, without spin. A cell counts as relaxed if no force is over 0.15 eV/Å. A learned potential proposes how the ions follow a strain or a field, and directions in which it slides are pinned. That can leave one cell's modulus a fifth too high. The moduli are Voigt's averages, an upper bound. Neighbours are counted within 1.32 times the cation's usual distance to its three nearest anions, and their means are over the cations. The mean bond length averages each kind of bond's median. The formation energy is from the elements' crystals and molecules, whose runs had their own cutoff and k-meshes, with no correction. The electrons' responses are plain r²SCAN's. The spectrum is of independent electrons on a finer mesh, with the empty bands raised by HSE06's shift. Tauc's line is fitted where α is 30,000 to 200,000 per cm, and no gap is given where it ends well below the cells' lowest transitions. The index is at 633 nm, from ε∞ in a finite field, with that spectrum's dispersion.", "check_against_measurements": {"summary": "Against measurements on dense films and bulk glasses of oxides and oxynitrides, this method's mean error, and its root-mean-square error in a change, were: density 1% low and 5% (45 cases); Young's modulus 18% low and 21% (29 cases); index 1% high and 3% (34 cases); dielectric constant κ 3% low and 37% (76 cases); Tauc gap 13% low and 23% (31 cases, and 1 with no value). Over amorphous materials of all sorts, they were 1% high and 2% for 50 bond lengths, and 1% high and 13% for 53 coordination numbers. No formation energy or thermal conductivity was compared.", "properties": {"density": {"bar": "met", "least_change_taken_as_resolved": "12%"}, "Young's modulus": {"bar": "missed, with an error in a change of 21% (23% among films), against a bar of 11% and 64% for predicting no change", "least_change_taken_as_resolved": "26%"}, "refractive index": {"bar": "missed, with an error in a change of 4.1% among films, against a bar of 3.5% and 19% for predicting no change", "least_change_taken_as_resolved": "7%"}, "dielectric constant κ": {"bar": "missed, with an error in a change of 37% (45% among films), against a bar of 15% and 90% for predicting no change", "least_change_taken_as_resolved": "45%"}, "Tauc gap": {"bar": "missed, with an error in a change of 23%, against a bar of 9% and 39% for predicting no change", "least_change_taken_as_resolved": "26%"}, "mean bond length": {"bar": "missed, with an error in a change of 2.7% among films, against a bar of 2% and 22% for predicting no change", "least_change_taken_as_resolved": "4%"}, "mean coordination number": {"bar": "missed, with an error in a change of 13% (15% among films), against a bar of 10% and 69% for predicting no change", "least_change_taken_as_resolved": "17%"}}}, "atoms_in_the_cell": {"Ba": 15, "N": 28, "O": 27, "Si": 27}, "density_g_per_cm3": 4.005, "youngs_modulus_gpa": 58.455, "mean_coordination": 4.976, "mean_bond_length_angstrom": 2.252, "formation_energy_ev_per_atom": -2.103, "static_dielectric_constant": 10.841, "refractive_index": 1.857, "tauc_gap_ev": 3.842, "bulk_modulus_gpa": 58.741, "shear_modulus_gpa": 21.907, "electronic_dielectric_constant": 3.343, "hse06_gap_between_levels_at_gamma_ev": 3.034, "failures": [], "structure_from_the_learned_potential": {"cubic_cell_side_angstrom": 11.475, "positions_angstrom": {"Ba": [[10.516, 11.416, 4.446], [8.184, 5.646, 7.433], [1.923, 1.761, 7.017], [1.952, 8.735, 6.721], [11.228, 6.644, 3.968], [8.745, 3.607, 4.049], [5.544, 4.441, 1.664], [6.794, 9.428, 7.662], [5.314, 9.364, 0.608], [4.661, 5.928, 9.309], [8.791, 1.199, 8.312], [10.211, 9.357, 1.017], [9.955, 1.948, 0.23], [5.548, 2.57, 6.206], [2.68, 1.026, 0.762]], "N": [[1.996, 6.569, 8.391], [9.984, 6.83, 1.566], [5.996, 0.296, 1.771], [5.244, 11.268, 4.454], [10.619, 4.09, 2.331], [7.67, 1.061, 4.096], [11.099, 9.221, 8.431], [8.017, 5.217, 2.055], [2.673, 9.607, 1.013], [6.524, 7.495, 5.658], [9.958, 3.837, 8.51], [9.634, 4.475, 11.202], [3.185, 8.882, 3.871], [3.318, 3.642, 5.304], [5.067, 2.232, 11.279], [1.507, 2.86, 3.271], [3.805, 6.966, 1.678], [4.42, 2.301, 3.131], [3.189, 11.298, 3.062], [4.086, 0.691, 9.041], [3.278, 9.381, 9.831], [10.79, 6.554, 9.4], [1.126, 2.97, 0.588], [9.091, 8.029, 7.498], [4.441, 6.122, 4.199], [1.949, 6.141, 5.648], [0.783, 4.746, 10.06], [1.776, 7.232, 11.13]], "O": [[1.502, 5.409, 1.946], [7.495, 2.174, 1.448], [10.665, 0.195, 9.792], [0.705, 9.748, 10.754], [6.682, 4.759, 5.328], [1.57, 11.144, 8.685], [8.175, 7.812, 3.328], [9.468, 10.724, 6.752], [7.302, 6.095, 9.871], [7.393, 0.745, 10.687], [8.956, 11.46, 2.001], [8.953, 8.336, 10.208], [2.953, 10.905, 5.894], [3.091, 4.926, 11.432], [6.302, 8.434, 9.977], [6.844, 0.295, 6.582], [5.088, 3.266, 8.646], [2.796, 2.829, 9.893], [10.795, 2.184, 6.458], [5.679, 8.307, 3.178], [11.067, 8.95, 5.634], [4.571, 5.662, 6.6], [0.888, 4.158, 7.258], [7.441, 7.647, 0.737], [7.439, 9.83, 4.762], [0.683, 9.95, 2.898], [10.172, 4.788, 5.917]], "Si": [[6.868, 11.371, 5.016], [4.409, 2.258, 9.71], [5.722, 6.061, 5.4], [6.418, 1.381, 0.309], [7.614, 0.776, 2.431], [2.15, 8.936, 11.07], [10.126, 9.266, 6.913], [10.495, 4.793, 9.835], [7.515, 7.526, 10.54], [4.173, 7.541, 3.218], [6.936, 8.342, 4.273], [10.729, 3.717, 7.011], [3.13, 10.886, 9.221], [3.698, 10.501, 4.531], [3.398, 5.327, 5.349], [8.325, 6.868, 1.962], [0.787, 3.797, 2.051], [2.525, 6.216, 0.922], [9.673, 5.098, 1.287], [9.982, 7.96, 8.95], [4.778, 0.654, 3.01], [2.267, 9.841, 2.6], [1.9, 3.819, 10.871], [3.023, 2.915, 3.826], [1.536, 5.613, 7.15], [0.171, 10.499, 9.393], [1.006, 6.402, 9.782]]}}, "structure_relaxed_by_dft": {"cubic_cell_side_angstrom": 11.473, "positions_angstrom": {"Ba": [[10.452, 11.362, 4.452], [8.144, 5.6, 7.487], [1.915, 1.754, 7.014], [1.913, 8.713, 6.677], [11.214, 6.618, 3.968], [8.752, 3.592, 4.064], [5.587, 4.455, 1.609], [6.791, 9.403, 7.649], [5.319, 9.389, 0.615], [4.636, 5.942, 9.316], [8.764, 1.177, 8.33], [10.219, 9.369, 1.001], [9.966, 1.951, 0.222], [5.574, 2.586, 6.247], [2.69, 1.06, 0.782]], "N": [[1.976, 6.574, 8.371], [9.991, 6.845, 1.537], [6.002, 0.297, 1.781], [5.232, 11.263, 4.465], [10.632, 4.115, 2.352], [7.64, 1.074, 4.106], [11.078, 9.206, 8.425], [8.038, 5.239, 2.086], [2.686, 9.623, 0.996], [6.532, 7.497, 5.647], [9.954, 3.813, 8.533], [9.63, 4.46, 11.22], [3.194, 8.878, 3.851], [3.357, 3.633, 5.326], [5.072, 2.223, 11.277], [1.559, 2.922, 3.257], [3.832, 6.968, 1.656], [4.445, 2.307, 3.116], [3.178, 11.308, 3.069], [4.076, 0.716, 8.99], [3.278, 9.381, 9.794], [10.776, 6.545, 9.422], [1.122, 2.98, 0.59], [9.075, 7.988, 7.504], [4.448, 6.117, 4.192], [1.955, 6.121, 5.634], [0.786, 4.747, 10.057], [1.793, 7.237, 11.112]], "O": [[1.498, 5.433, 1.926], [7.499, 2.18, 1.45], [10.668, 0.195, 9.778], [0.711, 9.747, 10.738], [6.701, 4.754, 5.325], [1.561, 11.128, 8.649], [8.211, 7.856, 3.323], [9.429, 10.692, 6.765], [7.278, 6.079, 9.917], [7.392, 0.707, 10.706], [8.973, 0.007, 2.029], [8.928, 8.342, 10.205], [2.933, 10.885, 5.904], [3.096, 4.924, 11.421], [6.274, 8.419, 9.973], [6.835, 0.293, 6.598], [5.09, 3.298, 8.662], [2.798, 2.821, 9.898], [10.762, 2.173, 6.453], [5.697, 8.295, 3.174], [11.029, 8.923, 5.623], [4.593, 5.674, 6.605], [0.876, 4.14, 7.254], [7.436, 7.667, 0.752], [7.441, 9.84, 4.764], [0.681, 9.945, 2.885], [10.144, 4.788, 5.945]], "Si": [[6.852, 11.375, 5.026], [4.411, 2.26, 9.707], [5.736, 6.061, 5.385], [6.418, 1.371, 0.32], [7.606, 0.782, 2.445], [2.165, 8.943, 11.052], [10.092, 9.231, 6.915], [10.495, 4.785, 9.853], [7.497, 7.528, 10.554], [4.183, 7.536, 3.208], [6.952, 8.349, 4.266], [10.714, 3.702, 7.024], [3.135, 10.893, 9.183], [3.687, 10.503, 4.531], [3.414, 5.325, 5.353], [8.343, 6.889, 1.965], [0.797, 3.828, 2.045], [2.537, 6.227, 0.905], [9.684, 5.105, 1.296], [9.965, 7.944, 8.957], [4.784, 0.655, 3.021], [2.272, 9.841, 2.585], [1.901, 3.82, 10.865], [3.069, 2.941, 3.827], [1.536, 5.594, 7.136], [0.172, 10.485, 9.374], [1.002, 6.404, 9.772]]}}, "run_times": ["melt and quench on the learned potential PET-MAD-S 1.6 (with VASP's single points, to correct its pressure), 6 runs (97 to 103 atoms): 4,763 to 7,228 s each on 4 vCPUs (AMD EPYC, Intel Xeon).", "r²SCAN+rVV10 relaxation in VASP, 6 runs (97 to 103 atoms): 322 to 1,821 s each on 16 vCPUs (AMD EPYC, Intel Xeon).", "r²SCAN response to a field in VASP, 4 runs (97 to 103 atoms): 1,159 to 1,853 s each on 16 vCPUs (AMD EPYC, Intel Xeon).", "r²SCAN+rVV10 force constants in VASP, 4 runs (97 to 103 atoms): 706 to 917 s each on 16 vCPUs (AMD EPYC).", "r²SCAN+rVV10 elastic constants in VASP, 6 runs (97 to 103 atoms): 616 to 1,495 s each on 16 vCPUs (AMD EPYC, Intel Xeon).", "HSE06 levels in VASP, 4 runs (97 to 103 atoms): 185 to 476 s each on 16 vCPUs (AMD EPYC, Intel Xeon).", "r²SCAN optical spectrum in VASP, 4 runs (97 to 103 atoms): 440 to 859 s each on 16 vCPUs (AMD EPYC, Intel Xeon)."]}